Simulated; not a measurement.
{"formula": "Ba3As2S7", "space_group": "C2/c", "property": "refractive index and optical absorption", "method": {"name": "r²SCAN+rVV10 by independent particles, moved to HSE06's gap, without excitons, local fields, phonons or spin–orbit coupling", "program": "dft", "known_error": "In our tests on 54 crystals with direct gaps over 1.2 eV, it missed the refractive index measured below the gap by 3% on average, while Abbe numbers were about a quarter too high, and absorption near the edge was often only half the measured."}, "notes": ["Local fields, which are strong in a molecule or a molecular ion, would lower the index most along its bonds, and can halve the birefringence.", "The onsets share the error of HSE06's gap. In our tests on 150 semiconductors to which it gave 1 to 4 eV, HSE06 missed the measured gap by 0.3 eV on average, and was up to about 1 eV too narrow in ionic ones.", "Coordinates of k are in the reciprocal axes of the conventional cell.", "The remaining notes are on the crystal's structure and ground state.", "The gap in r²SCAN+rVV10 is typically 20 to 30% too narrow, by our tests."], "values": {"refractive_index_at_long_wavelengths": 2.27, "electronic_permittivity": 5.14, "refractive_index_at_589_nm": 2.39, "refractive_index_at_589_nm_by_polarisation": {"along b": 2.32, "perpendicular to the bc plane": 2.41, "along c": 2.44}, "birefringence_at_long_wavelengths": 0.09, "birefringence_at_589_nm": 0.116, "abbe_number": 13, "onset_of_direct_absorption_at_1_per_μm_eV": 3.04, "onset_above_band_gap_eV": 0.04, "onset_of_direct_absorption_at_10_per_μm_eV": 3.53, "direct_absorption_at_589_nm_per_μm": 0, "efficiency_of_an_ideal_solar_cell_0.5_μm_thick_by_direct_absorption_percent": 4.1}, "structure": {"cell": {"a": 18.323, "b": 12.146, "c": 13.07, "beta": 110.54}, "sites": [["Ba", "8f", 0.0964, 0.0055, 0.1698], ["Ba", "8f", 0.109, 0.495, 0.6811], ["Ba", "8f", 0.1309, 0.2594, 0.4415], ["As", "8f", 0.0779, 0.2886, 0.9143], ["As", "8f", 0.2206, 0.0168, 0.9831], ["S", "8f", 0.046, 0.25, 0.6179], ["S", "8f", 0.0544, 0.2592, 0.1788], ["S", "8f", 0.0756, 0.4749, 0.9136], ["S", "8f", 0.0875, -0.0024, 0.414], ["S", "8f", 0.1381, 0.2558, 0.1058], ["S", "8f", 0.2428, 0.0974, 0.6277], ["S", "8f", 0.2442, 0.1012, 0.3643]], "relaxed_in": "r²SCAN+rVV10", "starting_structure": "a guess, made by putting other elements into another crystal's structure, and relaxing or resizing it with learned potentials"}, "ground_state": {"method": "r²SCAN+rVV10", "program": "dft", "energy_above_hull_meV_per_atom": 7, "magnetic_order": "none"}, "notes_on_the_results": {"notes": ["Every transition is moved up by 0.71 eV, which makes the least direct gap 3.03 eV, as in HSE06. The band gap in HSE06 is 2.99 eV, and without phonons nothing is absorbed between the two.", "The transition across r²SCAN+rVV10's least direct gap, at a point near k = (0.32, 0, −0.37), is weak: its Kane energy 2|p|²/m is 0.10 eV, as a mean over polarisations. That is summed over the 2 transitions within about 0.03 eV of the lowest. The first transition at that point whose mean Kane energy is 1 eV or more lies 1.60 eV higher.", "The polarisations' onsets lie close together: their spread, from where one reaches 1 per μm to where all do, is 0.04 eV.", "Up to 10 eV, the mean ε₂, smoothed by 0.1 eV, has peaks of 6.3 at 5.0 eV and 8.5 at 7.7 eV.", "Sunlight (AM1.5G) offers 1.9 mA/cm² above the band gap of 2.99 eV, of which a film 500 nm thick on a mirror, with no reflection at its front, absorbs 1.6. With only the radiative loss of a perfect absorber with that gap, a film's efficiency would be 4.1%."]}, "run_times": {"this_property": ["HSE06 single point with band energies (48 atoms, 4 k-points, bands at 6 k-points): 67 s on 32 vCPUs (AMD EPYC).", "r²SCAN+rVV10 single point with independent-particle optics (48 atoms, 18 k-points, 504 bands, k·p interpolation between the k-points): 2.4 min on 16 vCPUs (AMD EPYC).", "r²SCAN+rVV10 single point with independent-particle optics (48 atoms, 18 k-points, 1 k-point for the optics, 147 empty bands): 73 s on 16 vCPUs (AMD EPYC).", "Together these used 93 vCPU-minutes."]}}